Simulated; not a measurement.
{"formula": "Li2Nb4O11", "space_group": "C2/m", "property": "Seebeck coefficient against doping and temperature", "of": {"carriers": "holes"}, "method": {"name": "Boltzmann equation at a constant relaxation time, on r²SCAN's bands with spin–orbit coupling and without rVV10", "program": "The DFT code and BoltzTraP2 26.3.1", "known_error": "In our only tests with gaps over 1 eV in r²SCAN, on three oxides and TiCoSb, whose gaps reach 2.2 eV, it fell short of all 14 measured coefficients, typically by a third. Our checks add no k-points between the lines that a note describes, so a value can occasionally be off by several times what they show, above all where many bands cross near an edge, as in a supercell."}, "notes": ["Each mass is that of one parabolic band with as many holes and the same conductivity or Seebeck coefficient.", "While one sign of carrier conducts, the coefficient depends on how the relaxation time changes with energy, and not on its length. The second set of values has scattering in proportion to the density of states, which in doped crystals missed measurements by more, nearly always falling short, and sometimes had the wrong sign.", "Doping only moves the Fermi level in the static crystal's bands, which is crude at 10²¹ per cm³. Phonon drag and polarons are left out, and whether the crystal can be so doped or so heated isn't calculated.", "The remaining notes are on the crystal's structure and ground state.", "In a wide-gap oxide of Ti, V, Nb, Ta, Mo or W, the gap in r²SCAN+rVV10 is typically 0 to 15% below the measured edge of absorption, by our tests."], "caution": "Some of these results are doubtful; see the notes after them.", "structure": {"cell": {"a": 15.496, "b": 3.727, "c": 11.072, "beta": 133.59}, "sites": [["Li", "4i", 0.1476, 0, 0.8539], ["Nb", "4i", 0.1709, 0, 0.1832], ["Nb", "4i", 0.3867, 0, 0.6141], ["O", "2a", 0, 0, 0], ["O", "4i", 0.1585, 0, 0.3914], ["O", "4i", 0.2179, 0, 0.0765], ["O", "4i", 0.3433, 0, 0.4117], ["O", "4i", 0.3391, 0, 0.7653], ["O", "4i", 0.4564, 0, 0.2345]], "relaxed_in": "r²SCAN+rVV10", "starting_structure": "a calculated one from the Alexandria database"}, "values": {"net_doping_per_cm3": [1e+18, 1e+19, 1e+20, 1e+21], "seebeck_coefficient_microvolt_per_K": {"300 K": [742, 543, 343, 130], "600 K": [774, 575, 376, 173], "900 K": [809, 611, 412, 214]}, "seebeck_coefficient_with_scattering_by_density_of_states_microvolt_per_K": {"300 K": [778, 579, 378, 155], "600 K": [771, 572, 372, 156], "900 K": [781, 583, 383, 177]}, "seebeck_coefficient_by_axis_microvolt_per_K": {"best conducting": {"300 K": [742, 543, 343, 129], "600 K": [761, 563, 363, 155], "900 K": [783, 584, 386, 183]}, "second": {"300 K": [null, null, null, null], "600 K": [982, 784, 585, 378], "900 K": [975, 777, 577, 368]}, "third": {"300 K": [727, 529, 333, 192], "600 K": [954, 756, 558, 361], "900 K": [951, 753, 553, 345]}}, "conductivity_over_relaxation_time_1e18_per_ohm_m_s": {"300 K": [0.0041, 0.041, 0.42, 4.3], "600 K": [0.004, 0.04, 0.4, 3.8], "900 K": [0.0034, 0.034, 0.34, 3.2]}, "conductivity_over_relaxation_time_by_axis_1e18_per_ohm_m_s": {"best conducting": {"300 K": [0.012, 0.12, 1.2, 13], "600 K": [0.011, 0.11, 1.1, 11], "900 K": [0.0088, 0.088, 0.87, 8.0]}, "second": {"300 K": [null, null, null, null], "600 K": [0.00049, 0.005, 0.051, 0.67], "900 K": [0.001, 0.01, 0.11, 1.2]}, "third": {"300 K": [9.7e-05, 0.00097, 0.0094, 0.075], "600 K": [0.00021, 0.0021, 0.022, 0.28], "900 K": [0.0004, 0.004, 0.041, 0.47]}}, "fermi_level_below_the_valence_band_top_eV": {"300 K": [-0.18, -0.12, -0.06, 0.02], "600 K": [-0.38, -0.26, -0.14, 0.0], "900 K": [-0.6, -0.43, -0.24, -0.05]}, "conductivity_mass_in_electron_masses": {"300 K": [6.8, 6.8, 6.8, 6.6], "600 K": [7.1, 7.1, 7.1, 7.3], "900 K": [8.3, 8.3, 8.3, 8.7]}, "seebeck_mass_in_electron_masses": {"300 K": [6.8, 6.8, 6.7, 5.0], "600 K": [4.4, 4.4, 4.3, 3.8], "900 K": [3.8, 3.8, 3.8, 3.6]}, "highest_power_factor_over_relaxation_time_1e10_W_per_m_K2_s": {"300 K": 8.3, "600 K": 12, "900 K": 15}, "doping_at_that_power_factor_per_cm3": {"300 K": 6e+20, "600 K": 9e+20, "900 K": 1e+21}, "seebeck_coefficient_at_that_power_factor_microvolt_per_K": {"300 K": 187, "600 K": 186, "900 K": 214}, "gap_of_these_bands_eV": 3.1}, "ground_state": {"method": "r²SCAN+rVV10", "program": "dft", "energy_above_hull_meV_per_atom": 100, "magnetic_order": "none"}, "notes_on_the_results": {"notes": ["The holes are so heavy that they may hop rather than move in bands, which the calculation assumes.", "The bands have a gap of 3.10 eV, against a gap of 3.10 eV without spin–orbit coupling.", "Within 0.3 eV of their top, the valence bands have maxima at the zone-boundary point k = (0.5, 0.5, 0) (one valley), at the zone-boundary point k = (1, 0, 0) (one valley, 0.15 eV lower), at a point near k = (0.27, 0.32, −0.59) (2 valleys, 0.21 eV lower) and at a point near k = (1, 0.31, 0) (2 valleys, 0.30 eV lower). Here k is in the reciprocal axes of the conventional cell. Valleys with a barrier of under 15 meV between them count as one. Where two bands cross, the interpolation can make the crossing look like a valley.", "The sums count the calculated bands' states within 1.2 eV of the band edges, with BoltzTraP2's limit on the Fermi function's argument (fd._FD_XMAX) set to 60. For the second set, our script finds the mean squared velocity at each energy in bins of 0.005 meV, on up to eight randomly shifted k-meshes.", "BoltzTraP2 interpolated the bands from 376 k-points that symmetry leaves distinct, and misses further points near the edges by about 1 meV. The crystal's lattice planes lie up to 8.0 Å apart, so each k-point near a band edge was put on a line of 16 across the zone, at right angles to those planes. As a check, the sums were repeated with lines of half as many, and with a Fourier series that is smoother from one line to the next, each time with other random shifts. That changes the given tables of Seebeck coefficients and conductivities by 4% or less, with a coefficient's size taken as at least 86 μV/K and at most 500. Any that it changes by over 5%, or doesn't give, is null, as is an axis's coefficient wherever its conductivity is. So is any mass or power factor that rests on one, or itself changes by over 10%, or whose best doping isn't settled.", "The values without an axis are for grains of all orientations side by side. In so low a symmetry the axes are the conductivity's principal ones, which are found anew at each doping and temperature. It can conduct under 5% as well along the second and along the third as it does at best, so the coefficient there is of little use.", "The highest power factor is sought among the dopings of 10¹⁷ to 10²¹ per cm³ that give the coefficient the carriers' own sign, and leave the Fermi level within 0.5 eV of the gap. At 900 K it is still rising at one of those limits.", "The remaining notes are on the crystal's structure and ground state.", "Another structure of this formula, one from the Materials Project in space group C2/c, lies 45 meV per atom below the crystal."]}, "run_times": {"this_property": ["r²SCAN single point (17 atoms, 48 k-points): 7 s on 4 vCPUs (AMD EPYC).", "r²SCAN single point (17 atoms, 160 k-points): 6 s on 16 vCPUs (AMD EPYC).", "r²SCAN single point with band energies (17 atoms, 48 k-points, bands at 105 k-points): 7 s on 16 vCPUs (AMD EPYC).", "r²SCAN single point with band energies (17 atoms, 48 k-points, bands at 39 k-points): 10 s on 4 vCPUs (AMD EPYC).", "r²SCAN+SOC single point with band energies, 2 runs (17 atoms, 48 k-points): 19 s (bands at 50 k-points) and 34 s (bands at 129 k-points) on 16 vCPUs (AMD EPYC).", "r²SCAN+SOC single point with band energies (17 atoms, 48 k-points, bands at 243 k-points): 41 s on 16 vCPUs (Intel Xeon).", "BoltzTraP2, band interpolation and Boltzmann transport, 3 runs (17 atoms, 11 bands): from 13 s (192 irreducible k-points) to 14 s (376 irreducible k-points) on 4 vCPUs (AMD EPYC), summing to 40 s.", "BoltzTraP2, band interpolation and search for valleys (17 atoms, 11 bands, 139 irreducible k-points): 3 s on 4 vCPUs (AMD EPYC).", "Together these used 33 vCPU-minutes."]}}